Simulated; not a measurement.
{"formula": "MnPd6Cu2", "space_group": "C2/m", "property": "orbital make-up of the electronic states", "method": {"name": "r²SCAN, with Löwdin's projections of the states", "program": "our DFT code", "known_error": "In our tests on 61 crystals, our DFT code and VASP agreed within 0.05 eV on a centre and 1 point on a share nine times in ten, but another choice of orbitals often changes a share by 10 to 60% of itself, and typically moves a centre by 0.1 eV, or by 0.3 for an early metal's d and 0.7 for a metal's p."}, "notes": ["Our DFT code projects the states on free atoms' orbitals, made orthogonal by Löwdin's method, and our own script averages over energy, so counts and shares are approximate.", "A shell's centre is the mean energy of the middle 80% of its filled states, over all its element's atoms, and its marks are the means around their 10% and 90% points. Its count includes its share of the bonds, so a formally empty shell has one too.", "Energies are from the Fermi level, and states are counted down to −12 eV. A shell may have gaps between its marks, so its centre is a mean and needn't be a level. Weight in a distant band can pull a mark far out, and the centre too.", "Densities of states are of both spins, and are converged to about 5%, except beside narrow peaks and in dips. Those at the Fermi level are averaged over about 0.1 eV, so beside a steep edge they take in its tail.", "The rest of the states lies in shells that aren't named, such as most elements' outer s, or in no orbital, as between the atoms. Most metals' empty p shells aren't projected on, so their neighbours' counts and shares take in part of that weight.", "The remaining notes are on the crystal's structure and ground state.", "r²SCAN can give a metal moments that are too large, or that the real one lacks, and can choose the wrong order."], "values": {"filled_shells": {"Mn 3d": {"electrons_per_atom": 5.4, "centre_eV": -2.94, "lower_mark_eV": -4.6, "upper_mark_eV": -1.1}, "Pd 4d": {"electrons_per_atom": 9.4, "centre_eV": -2.51, "lower_mark_eV": -4.5, "upper_mark_eV": -0.5}, "Cu 3d": {"electrons_per_atom": 9.8, "centre_eV": -2.11, "lower_mark_eV": -3.8, "upper_mark_eV": -0.9}}, "states_at_the_fermi_level_per_eV_per_atom": 0.61, "mean_states_per_eV_per_atom_in_ranges_from_the_fermi_level": {"−1.5 to 0 eV": 1.85, "−0.3 to 0 eV": 1.06, "0 to 0.3 eV": 0.4, "0 to 1.5 eV": 0.34}, "shares_at_the_fermi_level_percent": {"Pd 4d": 72, "Cu 3d": 8, "Mn 3d": 2, "the rest": 17}, "states_at_the_fermi_level_per_eV_per_atom_of_its_element": {"Mn 3d": 0.11, "Pd 4d": 0.67, "Cu 3d": 0.23}}, "structure": {"cell": {"a": 4.738, "b": 13.529, "c": 4.557, "beta": 117.53}, "sites": [["Mn", "2a", 0, 0, 0], ["Pd", "4i", 0.3184, 0, 0.6601], ["Pd", "8j", 0.1721, 0.3339, 0.8299], ["Cu", "4h", 0, 0.1667, 0.5]], "relaxed_in": "r²SCAN", "starting_structure": "a calculated one from the Alexandria database"}, "ground_state": {"method": "r²SCAN", "program": "our DFT code", "energy_above_hull_meV_per_atom": 87, "magnetic_order": "antiferromagnetic"}, "notes_on_the_results": {"notes": ["Within 1.5 eV of the Fermi level the density of states, per eV and atom and averaged over about 0.1 eV, is highest (2.61) at the lower end of that range. Within 1.5 eV of the Fermi level it is lowest (0.28) at +0.40 eV.", "The remaining notes are on the crystal's structure and ground state.", "Another structure of this formula, one from Alexandria in space group C2/m too but with its atoms arranged differently, lies 62 meV per atom below the crystal."]}, "run_times": {"this_property": ["Our DFT code, r²SCAN single point with density of states (18 atoms, 200 k-points, 1,400-point k-mesh for the density of states, spin-polarised): 7.7 min on 16 vCPUs (Intel Xeon)."]}}